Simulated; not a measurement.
{"formula": "Fe2CoSi", "space_group": "P4mm", "property": "plasma frequency and Fermi velocity", "method": {"name": "r²SCAN", "program": "The DFT code and BoltzTraP2 26.3.1", "known_error": "In our tests on 28 metals, its plasma frequencies missed the measured ones by 13% in the median and were mostly too high, most of all in the magnets Fe and FeSn, at 1.7 and 2.6 times the measured."}, "notes": ["BoltzTraP2 interpolated the bands from 540 irreducible k-points. The sums over the Fermi surface are at 300 K, without spin–orbit coupling. The plasma frequency is Drude's, unscreened. All electrons are taken to have one mean free path λ, which isn't calculated. Correlations that make electrons heavier are left out.", "These are the figures of the magnetic order that is given, and can change much with that order.", "The remaining notes are on the crystal's structure and ground state.", "r²SCAN puts the magnetic metals Cr, Fe and Co too low in energy beside many of their compounds, so one that has been made can seem unstable, most of all where that element is among its competing phases.", "r²SCAN can give a metal moments that are too large, or that the real one lacks, and can choose the wrong order."], "caution": "The crystal's structure or ground state is in some doubt; see the notes after the results.", "values": {"plasma_frequency_eV": 3.52, "rms_fermi_velocity_1e5_m_per_s": 4.31, "resistivity_times_mean_free_path_1e-16_ohm_m2": 17.8, "lowest_plasma_frequency_eV": 0.78, "highest_plasma_frequency_eV": 4.27, "resistivity_times_mean_free_path_along_best_axis_1e-16_ohm_m2": 12.1, "resistivity_times_mean_free_path_along_worst_axis_1e-16_ohm_m2": 272}, "structure": {"cell": {"a": 2.836, "c": 5.447}, "sites": [["Fe", "1a", 0, 0, 0], ["Fe", "1b", 0.5, 0.5, 0.2536], ["Co", "1a", 0, 0, 0.5169], ["Si", "1b", 0.5, 0.5, 0.7608]], "relaxed_in": "r²SCAN", "starting_structure": "a calculated one from the Alexandria database"}, "ground_state": {"method": "r²SCAN", "program": "dft", "energy_above_hull_meV_per_atom": 102, "magnetic_order": "antiferromagnetic"}, "notes_on_the_results": {"notes": ["The plasma frequency is 4.27 eV in the ab plane and 0.78 along c, with a root mean square of 3.52. On their own k-mesh, these sums have 0.28 states per eV and atom at the Fermi level.", "The resistivity times λ is 12.1 × 10⁻¹⁶ Ω m² in the ab plane and 272 along c, with a harmonic mean of 17.8.", "The remaining notes are on the crystal's structure and ground state.", "Another structure of this formula, one from the Materials Project in space group F-43m, lies 89 meV per atom below the crystal."]}, "run_times": {"this_property": ["r²SCAN single point with band energies, 5 runs (8 atoms, 2,312 k-points, spin-polarised): from 16 s (bands at 90 k-points) to 83 s (bands at 540 k-points) on 16 vCPUs, summing to 3.0 min.", "BoltzTraP2, band interpolation and Boltzmann transport, 3 runs (8 atoms, 10 bands): from 7 s (90 irreducible k-points) to 10 s (540 irreducible k-points) on 4 vCPUs (AMD EPYC), summing to 24 s.", "Together these used 49 vCPU-minutes."]}}